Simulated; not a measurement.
{"material": "amorphous Ga₂₉Ge₁₃Se₅₈", "nominal_atomic_percent": {"Ga": 29.0, "Ge": 13.0, "Se": 58.0}, "how_its_cells_were_made": "A learned potential (a NEP) cooled 6 melts of about 100 atoms (starting temperature 1200 K) at 0.7 K/ps, under 0.3 GPa, and another, PET-MAD, annealed them. VASP, in r²SCAN+rVV10 without spin, then relaxed each glass's atoms and volume at 0 K. The melts were cooled under a load, which was chosen to bring six trial glasses near their measured densities. So fast a quench leaves more disorder than a real glass has, and the composition may really crystallise or unmix.", "cell": "Number 4 of 5. One cell's values scatter about the glass's.", "atoms_in_the_cell": {"Ga": 28, "Ge": 13, "Se": 57}, "structure": {"method": "A learned potential's quench, last relaxed in r²SCAN+rVV10 by our DFT code.", "cubic_cell_side_angstrom": 13.684, "positions_angstrom": {"Ga": [[0.87, 8.11, 10.52], [8.68, 9.88, 1.95], [8.84, 7.04, 6.06], [9.67, 10.11, 5.48], [1.57, 8.4, 6.84], [5.61, 9.12, 1.52], [1.24, 0.44, 5.39], [7.88, 6.21, 1.08], [4.89, 3.32, 9.44], [11.29, 1.5, 10.14], [6.06, 11.92, 10.33], [4.4, 0.26, 3.8], [3.42, 10.11, 12.51], [12.75, 5.0, 10.68], [6.77, 8.36, 11.69], [2.5, 3.97, 12.09], [9.62, 4.11, 3.96], [4.46, 0.16, 7.59], [2.11, 5.48, 8.62], [11.82, 2.75, 0.21], [11.27, 12.83, 13.05], [3.54, 3.35, 5.83], [2.0, 11.5, 9.13], [7.71, 1.56, 10.89], [8.76, 13.18, 7.85], [11.26, 7.4, 2.72], [11.29, 1.41, 6.11], [13.6, 11.23, 12.31]], "Ge": [[12.12, 10.61, 2.62], [8.12, 5.5, 10.17], [0.06, 5.17, 0.97], [5.49, 2.76, 13.33], [6.3, 2.99, 3.14], [3.31, 0.08, 11.69], [9.48, 3.9, 7.32], [9.56, 1.96, 0.63], [0.9, 4.6, 4.6], [8.47, 8.83, 8.88], [12.72, 12.24, 7.29], [2.5, 11.42, 2.34], [3.34, 9.58, 4.68]], "Se": [[13.44, 3.03, 1.95], [10.82, 9.08, 1.02], [2.07, 5.73, 13.64], [6.48, 7.37, 9.46], [8.59, 7.1, 12.65], [2.58, 12.44, 6.9], [1.31, 2.61, 6.42], [11.37, 10.96, 11.6], [7.82, 5.01, 5.3], [1.05, 3.75, 10.09], [3.97, 8.53, 6.67], [13.14, 12.28, 0.92], [10.06, 5.41, 2.0], [13.62, 6.96, 2.54], [3.48, 8.58, 2.5], [12.62, 13.38, 4.96], [3.66, 12.03, 0.21], [3.28, 4.66, 3.91], [4.81, 4.55, 11.49], [0.85, 12.86, 10.7], [0.51, 9.69, 8.65], [0.59, 6.17, 6.89], [11.48, 3.78, 5.48], [8.25, 3.14, 12.64], [7.59, 9.11, 6.3], [4.68, 11.49, 3.86], [8.95, 0.96, 6.04], [12.52, 1.15, 12.18], [2.12, 0.45, 3.18], [10.34, 11.27, 7.56], [9.76, 6.3, 8.19], [4.79, 8.13, 13.05], [1.16, 9.21, 12.71], [6.91, 10.98, 0.88], [2.73, 1.93, 13.27], [5.2, 1.54, 5.76], [10.96, 7.98, 5.11], [5.95, 4.77, 1.32], [7.18, 2.9, 8.96], [3.43, 1.44, 9.31], [12.39, 7.26, 10.27], [9.71, 11.48, 3.53], [4.05, 10.53, 10.15], [6.1, 0.09, 11.87], [11.95, 5.01, 13.0], [7.81, 10.43, 11.0], [7.39, 7.92, 2.77], [0.98, 9.72, 4.89], [10.83, 3.78, 9.82], [8.75, 2.12, 2.92], [5.71, 0.9, 1.94], [9.4, 13.66, 10.16], [4.25, 4.82, 7.64], [6.41, 12.33, 7.95], [2.93, 7.14, 10.06], [12.54, 0.94, 8.16], [9.2, 13.34, 0.34]]}}, "density": {"method": "The volume that VASP's r²SCAN+rVV10 gave after the learned potential's quench.", "known_error": "It was about 4% under the measured density in 32 chalcogenide glasses and films.", "g_per_cm3": 4.79}, "thermal_conductivity": {"method": "Calculated by the harmonic theory of Allen and Feldman, in r²SCAN+rVV10 without spin, by our plane-wave PAW DFT code. That relaxed the cell's atoms again at its volume, to 0.003 eV/Å, and found its force constants by perturbation theory, at 420 eV and Γ. They were interpolated to 4×4×4 wavevectors, with the long-ranged forces of the Born charges. A mode's diffusivity sums its couplings to the others by the heat flux, and we gave that sum's delta function a Gaussian's standard deviation of 0.46 meV, which is four spacings of the lower half of the modes. The modes have Bose–Einstein statistics, and the structure is frozen at every temperature. Anharmonicity, the long free paths of sound waves, any electrons' heat and a film's interfaces are left out.", "known_error": "It usually reads low, and it failed its check on changes. For about 35 chalcogenide glasses and films at room temperature, it gave a median of about 0.75 of the measured value, and 0.6 to 1.15 for eight in ten. Most bulk selenides read about 0.7, as did Ge₂Sb₂Te₅, the best-measured film, while one laboratory's films and two Te-rich glasses mostly read high. It followed the changes among bulk Ge–Ga–Se glasses, but among like tellurides it did worse than assuming none. Other temperatures are unchecked, and many such glasses soften or crystallise below 600 K.", "at_300_k_w_per_m_k": 0.234, "along_x_y_and_z_at_300_k_w_per_m_k": [0.214, 0.247, 0.241], "by_temperature_w_per_m_k": {"100 K": 0.199, "150 K": 0.219, "200 K": 0.227, "250 K": 0.231, "300 K": 0.234, "400 K": 0.237, "500 K": 0.238, "600 K": 0.238}}, "dielectric_response": {"method": "Perturbation theory in r²SCAN+rVV10 by our DFT code, on one shifted k-point, with the ions' part from the harmonic modes at Γ. One soft mode can dominate that part in a cell.", "known_error": "These weren't checked against measurements, and defect levels in a quenched cell's gap can inflate them. In 99 chalcogenide cells the electronic constant was a median 6% above that of a method in VASP, and the static one 9%.", "electronic_dielectric_constant": 7.67, "static_dielectric_constant": 14.4, "mean_born_charges_e": {"Ga": 2.53, "Ge": 2.58, "Se": -1.83}}, "notes_on_the_results": {"remarks": ["One melt gave no relaxation. The relaxation stalled."]}, "run_times": ["r²SCAN+rVV10 relaxation, perturbation theory with a field and Allen–Feldman sums in our DFT code (98 atoms): 2,849 s on 16 vCPUs (AMD EPYC)."]}